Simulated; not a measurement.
{"fragment": "WCl2", "formula": "WCl2", "face": "W(110)", "about": "Part of a network of reactions for the thermal atomic layer deposition of W on itself. The slab was cut from the crystal at rev-vdW-DF2's lattice (a = 3.172 Å), and is 6.7 Å thick, with its lowest 50% of atoms held. In rev-vdW-DF2's tests of this slab with Cl, CO and an adatom, a finer k-mesh than the energies' moved an energy of adsorption by up to 0.04 eV (2.1%), a wider cell (where the site was the same) by 0.010 eV (0.5%), and more held layers by 0.02 eV (0.8%), where the percentages are of those energies' mean size.", "method": "Plane-wave PAW DFT. rev-vdW-DF2 made the structures and vibrations, from starts that learned potentials proposed, and r²SCAN+rVV10, optB88-vdW and RPBE are single points on those structures. optB88-vdW is close kin to rev-vdW-DF2, so their agreement shows little, and RPBE has no dispersion, so it binds large fragments too weakly. A star marks what is adsorbed. Each fragment is alone in its cell on a clean face, where a film that grows is crowded and rough. Energies are electronic, with no zero-point energy unless they say so. The slab is W64, with its lowest 32 atoms held, in a cell of 1.14 nm² by 22.5 Å, with a dipole correction. Its k-mesh is 3×3 for structures and 3×3 for energies, which are extrapolated from a Gaussian smearing of 0.2 eV. Each energy had a search for lower electronic states. rev-vdW-DF2's also tested for a magnet, and the other methods have spin only where it found one. Free molecules and solids were relaxed in rev-vdW-DF2 too, in cells and meshes of their own, and each method has one cutoff for them and the slab. Atoms count as bonded within 1.22 times the sum of their covalent radii plus 0.1 Å, and hollows of different stacking aren't told apart. Wavenumbers are with the slab held still, so by the reduced mass the stretch of a bond to one of its atoms is too low, by up to about half where that atom is much the lighter.", "search": "The learned potential PET-MAD relaxed 112 starts, which were made by docking it at random sites. It then tried 64 changes to the lowest. Another learned potential relaxed 144 more starts. DFT relaxed 2 of the proposed structures.", "known_errors": ["Against 9 binding energies of H, O and small molecules on Ru, Rh and Ir, derived from measurements, the mean absolute error was 0.33 eV (29% of the mean size) in rev-vdW-DF2, 0.49 (43%) in r²SCAN+rVV10, 0.33 (29%) in optB88-vdW and 0.29 (25%) in RPBE. In rev-vdW-DF2, all of them were too strong. RPBE's error is mostly that of NH₃ and two alkanes, which it binds too weakly or not at all. In rev-vdW-DF2, 7 differences between them of over 0.2 eV (0.61 on average) were 25% off, and 100% had the right sign. So rev-vdW-DF2 missed our pass mark (0.2 eV and 25%, with differences under 50% off and 85% right in sign). Trends between faces are barely tested. No measured case had a halogen, a precursor or a large ligand, or was on Mo or a compound.", "In all 26 whole reactions that were checked against tabulated enthalpies (of metal halides, carbonyls and RuO₄), all four methods put the way from the gaseous precursor to the film too far uphill, by a mean 1.6 to 1.9 eV a molecule (47% to 57% of the mean size). Their spread doesn't show this error, and how it's shared among the steps is unknown.", "A random 75 early fragments were searched again, about three times as hard and from another seed. In rev-vdW-DF2 that found a state over 0.1 eV lower (3% of a mean formation energy) in 6 of them, by at most 0.8 eV. The larger ones among them had had about 50 to 65 starts on PET-MAD, where later ones have 112."], "first_starts_that_became_something_else_on_PET-MAD": {"WCl* + Cl*": 18, "W* + 2 Cl*": 6}, "formation_energy_eV": {"reaction": "W(solid) + 2 HCl(g) → WCl2* + H2(g)", "rev-vdW-DF2": -2.72, "r²SCAN+rVV10": -2.91, "optB88-vdW": -2.87, "RPBE": -1.97, "range": "0.94 eV, 36% of their mean size (0.19 eV without RPBE)", "signs": "agree"}, "in_rev-vdW-DF2": {"bonded": "W to 4 W; Cl to 1 W (×2)", "bonds_to_the_slab_Å": {"W1–W(s)": [2.53, 2.53, 2.95, 2.95], "Cl2–W(s)": [2.59], "Cl3–W(s)": [2.59]}, "own_bonds_Å": {"W1–Cl2": 2.35, "W1–Cl3": 2.35}, "bader_charge_e": -0.64, "bader_charges_e": {"W1": 0.5, "Cl2": -0.57, "Cl3": -0.57}, "work_function_eV": {"clean": 5.02, "with_it": 4.75}, "d_band_centre_of_the_bonded_atoms_when_clean_eV": 0.0, "largest_move_of_a_slab_atom_Å": 0.11, "wavenumbers_cm-1": "71 83 88 118 150 151 171 305 323", "poses_and_their_eV_above_it_on_the_structures_mesh": [["W to 4 W; Cl to 1 W (×2)", 0.0], ["W to 4 W; Cl to 1 W (×2)", 0.55]], "structure_Å": "W1 0.00 0.00 1.99; Cl2 1.83 -1.29 2.70; Cl3 -1.83 1.29 2.70; W(s) -0.93 -1.31 0.03; W(s) -1.86 1.31 0.10; W(s) 1.86 -1.31 0.10; W(s) 0.93 1.31 0.03"}, "run_times": ["a search for a fragment's poses with the learned potential PET-MAD (67 atoms): 266 s on 16 vCPUs (AMD EPYC).", "relaxations with a learned potential, and not DFT (67 atoms): 15 s on one shared H100.", "rev-vdW-DF2 relaxation of a slab, 3 runs (64 to 67 atoms): 78 to 191 s each on 16 vCPUs (AMD EPYC, Intel Xeon).", "rev-vdW-DF2 single point on a slab, with a search for lower electronic states, 3 runs (64 to 67 atoms): 35 to 573 s each on 16 vCPUs (AMD EPYC, Intel Xeon).", "r²SCAN+rVV10 single point on a slab, with a search for lower electronic states, 2 runs (64 to 67 atoms): 106 to 196 s each on 16 vCPUs (AMD EPYC, Intel Xeon).", "optB88-vdW single point on a slab, with a search for lower electronic states, 2 runs (64 to 67 atoms): 71 to 75 s each on 16 vCPUs (AMD EPYC, Intel Xeon).", "RPBE single point on a slab, with a search for lower electronic states, 2 runs (64 to 67 atoms): 36 to 52 s each on 16 vCPUs (AMD EPYC, Intel Xeon).", "rev-vdW-DF2 force constants of an adsorbate by finite differences in the DFT code (67 atoms): 722 s on 16 vCPUs (Intel Xeon)."]}